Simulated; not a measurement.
{"formula": "C6H11ClNO2Rh", "space_group": "P-1", "property": "band gap", "method": {"name": "HSE06, without phonons or spin–orbit coupling, but for the values that name the coupling", "program": "dft", "known_error": "In our tests on crystals of molecules or rare-gas atoms, HSE06's gap was 2 to 4.6 eV narrower than our G₀W₀'s and 3.8 narrower than one measured band gap, though 0.3 above one edge of absorption."}, "notes": ["If this gap lies between the filled and the empty d levels of Rh, excitations within that shell can absorb light far below it.", "Coordinates of k are in the reciprocal axes of the conventional cell."], "structure": {"cell": {"a": 7.021, "b": 7.297, "c": 10.33, "alpha": 80.66, "beta": 83.06, "gamma": 61.49}, "sites": [["N", "2i", 0.1336, 0.261, 0.1914], ["H", "2i", 0.0582, 0.0756, 0.8522], ["H", "2i", 0.1351, 0.8183, 0.9319], ["H", "2i", 0.0931, 0.3444, 0.1003], ["H", "2i", 0.1885, 0.86, 0.7606], ["H", "2i", 0.2062, 0.9561, 0.2769], ["H", "2i", 0.2128, 0.5495, 0.2801], ["H", "2i", 0.2688, 0.9793, 0.1065], ["H", "2i", 0.2905, 0.5428, 0.1105], ["H", "2i", 0.395, 0.1518, 0.3119], ["H", "2i", 0.4667, 0.1504, 0.1423], ["H", "2i", 0.4909, 0.4414, 0.2273], ["Rh", "2i", 0.128, 0.5449, 0.6845], ["C", "2i", 0.0133, 0.7329, 0.5394], ["C", "2i", 0.0713, 0.9236, 0.8419], ["C", "2i", 0.1469, 0.0536, 0.1839], ["C", "2i", 0.3343, 0.4563, 0.2082], ["C", "2i", 0.3469, 0.2419, 0.2155], ["C", "2i", 0.3591, 0.3651, 0.5856], ["O", "2i", 0.0591, 0.1485, 0.5513], ["O", "2i", 0.4963, 0.7489, 0.4741], ["Cl", "2i", 0.2664, 0.315, 0.8772]], "relaxed_in": "r²SCAN+rVV10", "starting_structure": "a measured one from the Crystallography Open Database"}, "values": {"band_gap_eV": 4.18, "gap_type": "direct", "valence_top_at": "zone-boundary point k = (0.5, 0.5, 0)", "conduction_bottom_at": "zone-boundary point k = (0.5, 0.5, 0)", "least_direct_gap_eV": 4.18, "band_gap_with_spin_orbit_eV": 4.16}, "ground_state": {"method": "r²SCAN+rVV10", "program": "dft", "energy_above_hull_meV_per_atom": 163, "band_gap_eV": 3.09, "magnetic_order": "none"}, "notes_on_the_results": {"notes": ["The valence bands are as high at the zone-boundary point k = (0.5, 0.5, 0.5), to within 0.01 eV.", "The gap with spin–orbit coupling is HSE06's, less the 0.02 eV that the coupling takes from the gap in r²SCAN on this structure.", "The remaining notes are on the crystal's structure and ground state.", "Its volume ends 7% smaller than in the measured structure from which it began. The calculation leaves out thermal and zero-point expansion."]}, "run_times": {"this_property": ["HSE06 single point with band energies (44 atoms, 18 k-points, bands at 6 k-points): 29 s on 16 vCPUs (Intel Xeon).", "r²SCAN single point, 2 runs (44 atoms): 7 s (24 k-points) and 14 s (90 k-points) on 16 vCPUs (AMD EPYC).", "r²SCAN single point with band energies, 2 runs (44 atoms, 24 k-points): 9 s (bands at 16 k-points) and 19 s (bands at 88 k-points) on 16 vCPUs (AMD EPYC).", "r²SCAN+SOC single point with band energies (44 atoms, 24 k-points, with a search for the band edges over many further k-points): 47 s on 16 vCPUs (Intel Xeon).", "Together these used 33 vCPU-minutes.", "Of these, the runs added for a study of the band edges with spin–orbit coupling (methods run: r²SCAN, r²SCAN+SOC) used 26 vCPU-minutes.", "A calculation may also rest on runs that weren't added for it."]}}